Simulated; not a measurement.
{"material": "P4/mbm Ta₃B₂(100) on Fm-3m Rh(110)", "family": "joints between two conductors", "design": {"substrate": "Rh", "film": "Ta3B2", "fit": 1}, "method": "One abrupt interface between two stoichiometric slabs in vacuum, at 0 K, with the film strained to the substrate. Indices are on the axes of each space group's standard setting. Each crystal was relaxed beforehand in r²SCAN+rVV10 in VASP. The learned potential PET-MAD ranked its faces and endings, and with D3 chose the arrangement, and but for magnetic metals and some other magnets set the film's thinning and inner displacements and each slab's far face, which DFT holds as they are. r²SCAN+rVV10 in our DFT code (PAW, 480 eV, dipole correction) relaxed up to 6 Å on each side of the interface, and the same atoms of each slab alone, for up to three pairs of endings. The values are those of the pair with the highest work of separation less the cost of its two cuts, which is the potential's less what the bare slabs gain in DFT.", "check_against_measurements": {"summary": "The works were compared with published values for 30 pairs. The 6 pairs of solid elements, whose values rest on estimated surface energies, were 0.27 J/m² off (root mean square), but the 24 of a metal on a carbide, nitride or boride, mostly measured as liquid drops and then raised by 28% (the median by which the solid metals' calculated surface energies exceed their liquids' measured surface tensions), were 1.3 J/m² too high on average, and their differences hardly beat predicting none (1.15 against 1.26 J/m²). The work functions of 41 faces, nearly all of elements, were 0.31 eV off, and 0.11 eV too low on average. Works between other compounds, and the distance, are unchecked. About a fifth of the library was added after this comparison: most of its magnets, ordered alloys and semimetals, every crystal of over 24 atoms, and those with Pr, Nd or a noble gas.", "properties": {"work of separation": {"bar": "missed, with an error in a change of 1.18 J/m², against a bar of 0.45 and 1.44 for predicting no change", "least_change_taken_as_resolved": "1.45 J/m²"}, "contact potential": {"bar": "missed, with an error in a change of 0.41 eV, against a bar of 0.30 and 0.82 for predicting no change", "least_change_taken_as_resolved": "0.45 eV"}}}, "warnings": ["Nothing tests how far the two crystals would react in time, or whether this interface could be grown. Other faces, endings or oxygen contents can give very different values."], "caution": "Some of these results are doubtful; see the notes after them.", "substrate": {"formula": "Rh", "space_group": "Fm-3m", "lattice_lengths_A": [3.795, 3.795, 3.795], "face": "(110)", "cells_in_the_ending": 1, "outer_planes_before_relaxing": "Rh, Rh at 1.3 Å, Rh at 2.7 Å", "bare_work_function_eV": 4.54}, "film": {"formula": "Ta3B2", "space_group": "P4/mbm", "lattice_lengths_A": [6.169, 6.169, 3.28], "face": "(100)", "cells_in_the_ending": 1, "outer_planes_before_relaxing": "Ta, B at 0.7 Å, Ta at 1.1 Å, Ta at 2.0 Å", "on_the_relaxed_bare_face": "each element's outermost atom lies at a depth of 0.0 Å for Ta and 0.8 Å for B", "note": "The lattice lengths are the unstrained crystal's, and the bare levels the strained film's.", "bare_work_function_eV": 3.66}, "fit": "4 cells of Ta₃B₂(100) on 8 of Rh(110), with [001] along [1-1-1], in 81.4 Å² and 152 atoms; the film is strained by +4.9% and −4.0% in the plane and +0.2% along its normal", "values": {"work_of_separation_J_per_m2": 6.63, "shortest_distance_across_A": 2.04, "contact_potential_eV": -0.88}, "standard_errors": {}, "definitions": {"work_of_separation_J_per_m2": "The energy to part the interface into two relaxed slabs, with the film still strained.", "shortest_distance_across_A": "The shortest distance between an atom of the substrate and one of the film.", "contact_potential_eV": "The film's work function less the substrate's, on the bare faces that join."}, "search": ["the learned potential PET-MAD, with D3's dispersion, relaxed 30 placings of 3 pairs of endings, and has a work of separation of 6.73 J/m² for this one", "Ta₃B₂ ends, before relaxing and in one cell of its face, in Ta, B at 0.7 Å, Ta at 1.1 Å, Ta at 2.0 Å"], "other_endings": ["in the same DFT with Ta₃B₂ ending in Ta, B at 0.4 Å, Ta at 1.1 Å, B at 1.8 Å, which ranks 0.80 J/m² behind: contact potential −0.28 eV and work of separation 5.55 J/m², with a bare work function of 4.26 eV for Ta₃B₂ and B–Rh nearest across (its joined cell's furthest atom, of Rh, moved 2.24 Å; less sure, for a rearranged joined cell)", "in the same DFT with Ta₃B₂ ending in B, Ta at 0.4 Å, Ta at 1.3 Å, B at 1.7 Å, which ranks 1.21 J/m² behind: contact potential +0.14 eV and work of separation 5.40 J/m², with a bare work function of 4.68 eV for Ta₃B₂ and B–Rh nearest across (its joined cell's furthest atom, of Rh, moved 1.61 Å; less sure, for a rearranged joined cell)"], "bonding": "shortest distance across 2.04 Å (B–Rh, the film's atom first); contacts within 1.17 times their covalent radii and 0.7 Å of both atoms' shortest: B–Rh 13.5 per nm² at 2.04–2.52 Å, Ta–Rh 43.0 per nm² at 2.51–3.23 Å", "structure": {"cell_A": [[5.366, 3.794, 0.0], [-5.366, 11.384, 0.0], [0.0, 0.0, 38.4]], "symbols": "Rh Rh Rh Rh Rh Rh Rh Rh Rh Rh Rh Rh Rh Rh Rh Rh Rh Rh Rh Rh Rh Rh Rh Rh Rh Rh Rh Rh Rh Rh Rh Rh Rh Rh Rh Rh Rh Rh Rh Rh Rh Rh Rh Rh Rh Rh Rh Rh Rh Rh Rh Rh Rh Rh Rh Rh Rh Rh Rh Rh Rh Rh Rh Rh Rh Rh Rh Rh Rh Rh Rh Rh B Ta Ta B Ta B Ta Ta B Ta B Ta Ta B Ta B Ta Ta B Ta B Ta Ta B Ta B Ta Ta B Ta B Ta Ta B Ta B Ta Ta B Ta B Ta Ta B Ta B Ta Ta B Ta B Ta Ta B Ta B Ta Ta B Ta B Ta Ta B Ta B Ta Ta B Ta B Ta Ta B Ta B Ta Ta B Ta", "substrate_atoms": 72, "positions_from_the_learned_potential_A": [[-2.68, 7.59, 7.52], [-1.34, 9.49, 8.72], [0.0, 7.59, 10.08], [-1.34, 9.49, 11.45], [-2.68, 7.59, 12.75], [-1.34, 9.47, 14.04], [-2.68, 7.5, 15.43], [-1.44, 9.4, 16.62], [-2.99, 7.76, 18.69], [-2.68, 11.38, 7.52], [-1.34, 13.28, 8.72], [0.0, 11.38, 10.08], [-1.34, 13.28, 11.45], [-2.68, 11.38, 12.75], [-1.36, 13.29, 14.07], [-2.69, 11.33, 15.39], [-1.37, 13.33, 16.7], [-2.71, 11.13, 18.16], [-5.36, 11.38, 7.52], [1.34, 1.9, 8.72], [-2.68, 11.38, 10.08], [1.34, 1.9, 11.45], [0.0, 0.0, 12.75], [1.33, 1.92, 14.11], [-5.34, 11.34, 15.42], [1.43, 1.85, 16.75], [0.5, 2.24, 19.12], [0.01, 3.79, 7.52], [1.34, 5.69, 8.72], [2.68, 3.8, 10.08], [1.34, 5.69, 11.45], [0.0, 3.79, 12.75], [1.35, 5.7, 14.14], [0.04, 3.9, 15.65], [1.35, 6.96, 17.56], [0.78, 4.67, 18.33], [0.01, 7.59, 7.52], [1.34, 9.49, 8.72], [2.68, 7.59, 10.08], [1.34, 9.49, 11.45], [0.0, 7.59, 12.75], [1.35, 9.48, 14.08], [0.01, 7.6, 15.42], [1.26, 9.56, 16.81], [-0.66, 9.42, 18.97], [0.01, 11.38, 7.52], [-4.02, 9.49, 8.72], [-2.68, 7.59, 10.08], [-4.02, 9.49, 11.45], [0.0, 11.38, 12.75], [-4.03, 9.45, 14.08], [-0.05, 11.35, 15.44], [-4.04, 9.37, 16.72], [-0.2, 11.95, 18.46], [2.69, 3.79, 7.52], [4.03, 5.69, 8.72], [-5.36, 11.38, 10.08], [4.03, 5.69, 11.45], [2.68, 3.79, 12.75], [4.01, 5.71, 14.1], [2.66, 3.87, 15.49], [4.15, 5.6, 16.64], [3.34, 4.81, 18.89], [2.69, 7.59, 7.52], [-1.34, 5.69, 8.72], [0.0, 3.8, 10.08], [-1.34, 5.69, 11.45], [2.68, 7.59, 12.75], [-1.3, 5.68, 14.12], [2.73, 7.65, 15.47], [-1.33, 5.9, 16.99], [-1.6, 3.67, 18.31], [-3.0, 9.67, 30.88], [-3.33, 7.46, 30.67], [0.14, 13.63, 29.93], [-1.05, 7.4, 29.39], [-2.59, 9.22, 28.71], [-4.17, 11.07, 28.14], [-2.61, 6.74, 27.65], [0.73, 12.93, 26.77], [-2.15, 8.7, 26.32], [-4.6, 11.6, 25.67], [-3.02, 9.75, 25.01], [-3.23, 7.44, 24.58], [0.13, 13.61, 23.7], [-1.0, 7.39, 23.24], [-2.59, 9.24, 22.59], [-4.14, 11.07, 22.03], [-2.59, 6.75, 21.49], [0.75, 13.07, 20.56], [-2.11, 8.72, 20.35], [-5.22, 11.19, 18.09], [-0.32, 11.57, 30.88], [-0.65, 9.35, 30.67], [-2.55, 11.74, 29.93], [1.64, 9.3, 29.39], [0.09, 11.12, 28.71], [-1.48, 12.97, 28.14], [0.07, 8.63, 27.65], [-1.96, 11.03, 26.77], [0.53, 10.6, 26.32], [-1.92, 13.5, 25.67], [-0.34, 11.65, 25.01], [-0.54, 9.34, 24.58], [-2.53, 11.71, 23.71], [1.68, 9.29, 23.24], [0.11, 11.17, 22.57], [-1.48, 12.98, 21.93], [0.09, 8.66, 21.52], [-1.93, 11.07, 20.67], [0.57, 10.69, 20.26], [-2.21, 13.55, 19.18], [3.71, 6.83, 30.88], [3.38, 4.61, 30.67], [1.48, 6.99, 29.93], [0.3, 0.76, 29.39], [4.12, 6.38, 28.71], [2.54, 8.23, 28.14], [4.1, 3.89, 27.65], [2.07, 6.29, 26.77], [-0.81, 2.06, 26.32], [2.11, 8.75, 25.67], [3.69, 6.9, 25.01], [3.47, 4.58, 24.57], [1.46, 6.96, 23.67], [0.31, 0.74, 23.26], [4.07, 6.37, 22.6], [2.52, 8.24, 21.93], [4.12, 3.85, 21.45], [1.97, 6.34, 20.59], [4.32, 5.89, 20.42], [1.99, 8.97, 19.19], [1.02, 4.93, 30.88], [0.69, 2.71, 30.67], [-1.2, 5.1, 29.93], [2.98, 2.65, 29.39], [1.43, 4.48, 28.71], [-0.14, 6.33, 28.14], [1.41, 1.99, 27.65], [-0.62, 4.39, 26.77], [1.87, 3.96, 26.32], [-0.57, 6.86, 25.67], [1.01, 5.01, 25.01], [0.79, 2.69, 24.57], [-1.21, 5.07, 23.68], [3.01, 2.64, 23.22], [1.42, 4.48, 22.56], [-0.15, 6.35, 21.89], [1.42, 1.94, 21.53], [-0.66, 4.38, 20.64], [1.79, 3.93, 20.23], [-0.59, 6.88, 19.29]], "relaxed_positions_A": [[-2.68, 7.59, 7.52], [-1.34, 9.49, 8.72], [0.0, 7.59, 10.08], [-1.34, 9.49, 11.45], [-2.68, 7.59, 12.75], [-1.35, 9.47, 14.07], [-2.67, 7.49, 15.47], [-1.44, 9.45, 16.62], [-2.93, 7.76, 18.7], [-2.68, 11.38, 7.52], [-1.34, 13.28, 8.72], [0.0, 11.38, 10.08], [-1.34, 13.28, 11.45], [-2.68, 11.38, 12.75], [-1.36, 13.29, 14.08], [-2.71, 11.36, 15.4], [-1.4, 13.31, 16.72], [-2.75, 11.22, 18.2], [-5.36, 11.38, 7.52], [1.34, 1.9, 8.72], [-2.68, 11.38, 10.08], [1.34, 1.9, 11.45], [0.0, 0.0, 12.75], [1.33, 1.92, 14.1], [-5.37, 11.36, 15.43], [1.38, 1.94, 16.74], [0.65, 2.05, 19.22], [0.01, 3.79, 7.52], [1.34, 5.69, 8.72], [2.68, 3.8, 10.08], [1.34, 5.69, 11.45], [0.0, 3.79, 12.75], [1.33, 5.71, 14.11], [0.01, 3.9, 15.63], [1.45, 6.86, 17.62], [0.84, 4.52, 18.29], [0.01, 7.59, 7.52], [1.34, 9.49, 8.72], [2.68, 7.59, 10.08], [1.34, 9.49, 11.45], [0.0, 7.59, 12.75], [1.35, 9.48, 14.08], [0.0, 7.57, 15.47], [1.27, 9.51, 16.84], [-0.62, 9.43, 18.95], [0.01, 11.38, 7.52], [-4.02, 9.49, 8.72], [-2.68, 7.59, 10.08], [-4.02, 9.49, 11.45], [0.0, 11.38, 12.75], [-4.03, 9.44, 14.08], [-0.05, 11.35, 15.47], [-4.01, 9.39, 16.73], [-0.15, 11.93, 18.44], [2.69, 3.79, 7.52], [4.03, 5.69, 8.72], [-5.36, 11.38, 10.08], [4.03, 5.69, 11.45], [2.68, 3.79, 12.75], [4.01, 5.71, 14.08], [2.65, 3.85, 15.45], [4.08, 5.64, 16.62], [3.35, 4.77, 18.88], [2.69, 7.59, 7.52], [-1.34, 5.69, 8.72], [0.0, 3.8, 10.08], [-1.34, 5.69, 11.45], [2.68, 7.59, 12.75], [-1.31, 5.68, 14.12], [2.69, 7.65, 15.47], [-1.34, 5.82, 17.05], [-1.55, 3.56, 18.46], [-2.93, 9.7, 30.91], [-3.26, 7.48, 30.7], [0.21, 13.66, 29.96], [-0.97, 7.42, 29.41], [-2.52, 9.25, 28.74], [-4.1, 11.1, 28.17], [-2.54, 6.76, 27.67], [0.8, 12.95, 26.8], [-2.08, 8.73, 26.35], [-4.53, 11.63, 25.7], [-2.95, 9.78, 25.03], [-3.15, 7.47, 24.59], [0.2, 13.64, 23.73], [-0.95, 7.42, 23.26], [-2.53, 9.26, 22.61], [-4.09, 11.1, 22.03], [-2.52, 6.76, 21.5], [0.79, 13.07, 20.56], [-2.03, 8.72, 20.35], [-5.25, 11.2, 18.0], [-0.25, 11.59, 30.91], [-0.58, 9.38, 30.7], [-2.47, 11.76, 29.96], [1.71, 9.32, 29.41], [0.16, 11.14, 28.74], [-1.41, 13.0, 28.17], [0.14, 8.66, 27.67], [-1.89, 11.06, 26.8], [0.6, 10.62, 26.35], [-1.84, 13.52, 25.7], [-0.26, 11.67, 25.03], [-0.47, 9.37, 24.59], [-2.47, 11.73, 23.74], [1.73, 9.32, 23.25], [0.17, 11.2, 22.58], [-1.41, 13.01, 21.9], [0.17, 8.68, 21.54], [-1.87, 11.06, 20.67], [0.65, 10.7, 20.25], [-2.06, 13.57, 19.33], [3.78, 6.85, 30.91], [3.45, 4.63, 30.7], [1.55, 7.02, 29.96], [0.37, 0.78, 29.41], [4.19, 6.4, 28.74], [2.61, 8.25, 28.17], [4.17, 3.92, 27.67], [2.14, 6.31, 26.8], [-0.74, 2.09, 26.35], [2.18, 8.78, 25.7], [3.76, 6.93, 25.03], [3.55, 4.62, 24.6], [1.53, 6.99, 23.71], [0.39, 0.76, 23.28], [4.14, 6.4, 22.61], [2.58, 8.26, 21.93], [4.2, 3.9, 21.47], [2.02, 6.35, 20.59], [4.31, 5.95, 20.34], [2.05, 8.97, 19.2], [1.09, 4.95, 30.91], [0.76, 2.74, 30.7], [-1.13, 5.12, 29.96], [3.05, 2.68, 29.41], [1.51, 4.5, 28.74], [-0.07, 6.35, 28.17], [1.48, 2.02, 27.67], [-0.54, 4.42, 26.8], [1.94, 3.98, 26.35], [-0.5, 6.88, 25.7], [1.08, 5.03, 25.03], [0.87, 2.72, 24.6], [-1.16, 5.09, 23.71], [3.09, 2.68, 23.25], [1.48, 4.51, 22.6], [-0.1, 6.38, 21.9], [1.54, 1.97, 21.61], [-0.57, 4.42, 20.66], [1.85, 3.95, 20.26], [-0.54, 6.88, 19.3]], "largest_force_eV_per_A": 0.049}, "notes_on_the_results": {"warnings": ["The joined cell has rearranged, moving an atom of Rh in Rh by 2.4 Å and an atom of Ta in Ta₃B₂ by 1.7 Å, and another search could end elsewhere.", "The crystals have begun to react or mix, and the values include that. These atoms have lost at least half of their shortest bonds to their own crystal, and are bonded to the other: 1 Ta of Ta₃B₂ (from B to Rh)."]}, "run_times": ["structure search with the learned potential PET-MAD and D3 (152 atoms): 369 s on 16 vCPUs (AMD EPYC).", "r²SCAN+rVV10 relaxation of a slab in our DFT code, 7 runs (72 to 152 atoms): 75 to 2,056 s each on 16 vCPUs (Intel Xeon).", "r²SCAN+rVV10 single point of a slab in our DFT code, 3 runs (152 atoms): 246 to 344 s each on 60 vCPUs (AMD EPYC, Intel Xeon).", "r²SCAN+rVV10 single point of a slab in our DFT code, 4 runs (72 to 80 atoms): 68 to 174 s each on 16 vCPUs (Intel Xeon)."]}